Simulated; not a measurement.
{"formula": "Sc2Ti2O7", "space_group": "C2/m", "property": "dielectric response", "method": {"name": "r²SCAN perturbation theory, at 0 K", "program": "dft", "known_error": "In our tests against measurements, in r²SCAN, electronic permittivities under 5, in transition metals' compounds, were typically 10% off (4 crystals), and static ones under 20 were 4% off (85, mostly measured at room temperature)."}, "notes": ["The indices and the reflectance, at normal incidence, hold well below the gap and above the vibrations, and the polarisability is by Clausius and Mossotti's relation. A single permittivity is a mean over directions, and the single index and the reflectance follow from the mean electronic permittivity. The principal indices are listed lowest first, and the birefringence is their spread.", "Tensors have x along a and y in the plane of a and b, and a Born tensor is that of the atom at its site's listed position, with a row for each direction of the field. An element's sites are numbered in the structure's order.", "The listed frequencies are harmonic, at Γ and transverse, with each degenerate set given once. Stability away from Γ wasn't calculated.", "The remaining notes are on the crystal's structure and ground state.", "In a wide-gap oxide of Ti, V, Nb, Ta, Mo or W, the gap in r²SCAN is typically 0 to 15% below the measured edge of absorption, by our tests."], "values": {"static_permittivity": 15.1, "electronic_permittivity": 4.28, "ionic_permittivity": 10.8, "refractive_index": 2.07, "principal_refractive_indices": [2.036, 2.041, 2.129], "birefringence": 0.093, "reflectance_below_the_gap": 0.121, "electronic_polarisability_Å3_per_formula_unit": 17.9, "static_permittivity_tensor": [[18.9, 0, -2.5], [0, 12.4, 0], [-2.5, 0, 14.1]], "electronic_permittivity_tensor": [[4.5, 0, -0.1], [0, 4.16, 0], [-0.1, 0, 4.18]], "born_charges_e": [{"site": "Sc", "mean": 4.03, "tensor": [[4.03, 0, 0.06], [0, 4.13, 0], [0.12, 0, 3.93]]}, {"site": "Ti", "mean": 4.83, "tensor": [[5.72, 0, -0.45], [0, 4.26, 0], [-0.48, 0, 4.52]]}, {"site": "O1", "mean": -2.78, "tensor": [[-5.96, 0, 1.57], [0, -0.88, 0], [1.86, 0, -1.51]]}, {"site": "O2", "mean": -2.57, "tensor": [[-2.4, 0, -0.86], [0, -1.94, 0], [-0.59, 0, -3.37]]}, {"site": "O3", "mean": -2.45, "tensor": [[-2.19, 0.19, 0.23], [0.4, -3.01, 1.54], [0.01, 1.54, -2.17]]}], "infrared_active_frequencies_cm-1": [150, 158, 192, 221, 263, 319, 335, 364, 390, 400, 532, 570, 620, 660, 886], "permittivity_that_each_adds": [0.44, 0.58, 0.59, 0.06, 0.33, 2.88, 0.99, 0.1, 1.71, 0.47, 0.46, 0.73, 0.62, 0.67, 0.21], "other_optical_frequencies_cm-1": [103, 206, 215, 247, 310, 334, 346, 352, 413, 424, 437, 511, 656, 723, 813], "highest_polar_longitudinal_frequency_cm-1": 998}, "structure": {"cell": {"a": 6.365, "b": 8.891, "c": 5.171, "beta": 100.38}, "sites": [["Sc", "4g", 0, 0.3126, 0], ["Ti", "4i", 0.2541, 0, 0.395], ["O", "2c", 0, 0, 0.5], ["O", "4i", 0.4318, 0, 0.7314], ["O", "8j", 0.2288, 0.1724, 0.1996]], "relaxed_in": "r²SCAN", "starting_structure": "a calculated one from the Materials Project"}, "ground_state": {"method": "r²SCAN", "program": "dft", "energy_above_hull_meV_per_atom": 10, "magnetic_order": "none"}, "notes_on_the_results": {"notes": ["Of the 10.8 that the ions add to the mean permittivity, 2.88 comes from the vibration at 319 cm⁻¹ (kinetic energy 55% O and 44% Sc), 1.71 from that at 390 cm⁻¹ (46% Sc, 43% O and 12% Ti) and 0.99 from that at 335 cm⁻¹ (57% Sc, 27% O and 16% Ti). The lowest vibration that adds 0.1 or more is at 150 cm⁻¹ (93% O), and adds 0.44. The polar vibrations' mean frequency, weighted by what each adds and taken over inverse squares, is 296 cm⁻¹.", "The lowest optical vibration's kinetic energy is 75% O and 24% Ti, and the highest one's 96% O.", "The structure's symmetry forbids piezoelectricity."]}, "run_times": {"this_property": ["r²SCAN DFPT Γ-point phonons, permittivity and Born charges with their ground state (11 atoms, 75 k-points, 144-point k-mesh for the field's response in a reduced basis): 4.2 min on 16 vCPUs (AMD EPYC)."]}}